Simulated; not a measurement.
{"formula": "Mn4Ta2O9", "space_group": "Cc", "property": "band gap and magnetic moments under pressure", "method": {"name": "r²SCAN+U (U = 1.7 eV on Mn), from cells of slightly less and more volume with the shape and atoms relaxed, at 0 K", "program": "dft", "known_error": "In our tests of r²SCAN on nine mostly stiff crystals without moments, the gap's dE/d ln V was on average 1.0 eV from the measured one and its dE/dP 7 meV per GPa, though a soft crystal's error per GPa can be many times that, and those tests say nothing of a magnet's slopes."}, "notes": ["The slopes leave out spin–orbit coupling, which can change them.", "The remaining notes are on the crystal's structure and ground state.", "In our tests on oxides of divalent Mn or Ni, the gap in r²SCAN with a U was mostly too narrow, by up to 1.8 eV.", "r²SCAN+U can choose the wrong magnetic order, or give one to a crystal that really has none."], "caution": "Some of these results are doubtful; see the notes after them.", "structure": {"cell": {"a": 9.92, "b": 5.327, "c": 13.251, "beta": 92.79}, "sites": [["Mn", "4a", 0, -0.0058, 0], ["Mn", "4a", 0.0289, 0.0125, 0.2393], ["Mn", "4a", 0.2041, 0.4998, 0.5748], ["Mn", "4a", 0.372, 0.0146, 0.4094], ["Ta", "4a", 0.1578, 0.4838, 0.8413], ["Ta", "4a", 0.3209, 0.0086, 0.1664], ["O", "4a", 0.0317, 0.2047, 0.8692], ["O", "4a", 0.0776, 0.3527, 0.4581], ["O", "4a", 0.1455, 0.1301, 0.1074], ["O", "4a", 0.204, 0.3015, 0.716], ["O", "4a", 0.2377, 0.1903, 0.2981], ["O", "4a", 0.3024, 0.3596, 0.9237], ["O", "4a", 0.3579, 0.1878, 0.5515], ["O", "4a", 0.4056, 0.3137, 0.1335], ["O", "4a", 0.4686, 0.1135, 0.7604]], "relaxed_in": "r²SCAN+U (U = 1.7 eV on Mn)", "starting_structure": "a calculated one from the Materials Project"}, "values": {"gap_slope_with_pressure_meV_per_GPa": -34.7, "gap_slope_with_log_volume_eV": 5.56, "least_direct_gap_slope_with_log_volume_eV": null, "log_moment_slope_with_log_volume": 0.09, "hydrostatic_bulk_modulus_GPa": 160}, "measured": ["Measured on Mn4Ta2O9 (P-3c1): bulk modulus 153.3 GPa (powder, high-pressure synchrotron XRD)."], "ground_state": {"method": "r²SCAN+U", "program": "dft", "energy_above_hull_meV_per_atom": 15, "band_gap_eV": 3.05, "band_gap_with_spin_orbit_eV": 2.97, "magnetic_order": "antiferromagnetic"}, "notes_on_the_results": {"notes": ["With 2% less and more volume (steps of 0.02 in ln V), and the shape and atoms relaxed, in the same magnetic order, the pressure changes by +3.37 and −3.05 GPa, which is a bulk modulus of 160 GPa. Each 1% of volume changes a by 0.47%, b by 0.25% and c by 0.28%, and the angles too.", "The r²SCAN+U gap changes by −114 meV when squeezed and by +108 meV when stretched, so dE/d ln V is 5.56 eV and dE/dP is −34.7 meV per GPa.", "The least direct gap changes by −120 meV when squeezed and by +66 meV when stretched. Those make no single slope. The squeezed side alone gives a dE/d ln V of 6.01 eV and the stretched side 3.32, and neither counts as a result.", "The integral of the spin density's size, which is 1.29 μB per atom, changes by −0.19% when squeezed and by +0.18% when stretched, so d ln m/d ln V is 0.09.", "The remaining notes are on the crystal's structure and ground state.", "The crystal lies 15 meV per atom above another structure of this formula, one from the Materials Project in space group P-3c1."]}, "run_times": {"this_property": ["r²SCAN+U relaxation in a fixed cell, 7 runs (30 atoms, 120 k-points, spin-polarised): from 91 s to 6.1 min (both of those: 4 steps) on 16 vCPUs, summing to 25 min.", "r²SCAN+U single point with band energies, 3 runs (30 atoms, 120 k-points, spin-polarised): from 88 s (bands at 81 k-points) to 2.5 min (bands at 79 k-points) on 16 vCPUs (Intel Xeon), summing to 6.3 min.", "Together these used 8.4 vCPU-hours."]}}